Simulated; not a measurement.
{"formula": "Sr2MgSbO6", "space_group": "Fm-3m", "property": "electric field gradients and quadrupole couplings", "method": {"name": "r²SCAN", "program": "dft", "known_error": "In our tests on 74 crystals, none a known magnet or with a U, 83 quadrupole couplings lay typically 10% from the measured ones, but small ones can be far off, and in four salts with nearly degenerate d orbitals Fe's Mössbauer splittings were mostly 1.6 to 3 times too large."}, "notes": ["The gradients are for atoms at rest. Vzz is the tensor's principal value of largest size. A coupling is the size of eQVzz/h, for the isotope's tabulated quadrupole moment Q (Stone, IAEA, INDC(NDS)-0833, 2021).", "Spin–orbit coupling is left out, which can move the gradients at and beside Sb. In our tests it moved some heavy elements' by next to nothing, and Bi's in Bi₂Se₃ by over half.", "The gradients are those of the magnetic state, whose order, uneven filling of the orbitals or slight distortion can give a site a gradient or an asymmetry that the structure's symmetry forbids. Where it makes a site's atoms differ, the largest is given. An NQR line leaves out the hyperfine field of that order, which would split it.", "The remaining notes are on the crystal's structure and ground state.", "r²SCAN can give a metal moments that are too large, or that the real one lacks, and can choose the wrong order."], "caution": "The crystal's structure or ground state is in some doubt; see the notes after the results.", "values": {"sites": {"Sr": {"Vzz_1e21_V_per_m2": 0.0}, "Mg": {"Vzz_1e21_V_per_m2": 0.0}, "Sb": {"Vzz_1e21_V_per_m2": 0.0}, "O": {"Vzz_1e21_V_per_m2": 4.19, "asymmetry": 0.0, "Vzz_axis": "along ⟨100⟩ (along its bonds to Mg and Sb)", "isotope": "17O", "quadrupole_coupling_size_MHz": 2.59, "highest_NQR_line_MHz": 0.778}}}, "structure": {"cell": {"a": 7.991}, "sites": [["Sr", "8c", 0.25, 0.25, 0.25], ["Mg", "4a", 0, 0, 0], ["Sb", "4b", 0.5, 0.5, 0.5], ["O", "24e", 0.2545, 0, 0]], "relaxed_in": "r²SCAN", "starting_structure": "a calculated one from the Open Quantum Materials Database"}, "ground_state": {"method": "r²SCAN", "program": "dft", "energy_above_hull_meV_per_atom": 38, "magnetic_order": "ferromagnetic", "kind_of_order_is_decided_in_this_method": false}, "notes_on_the_results": {"notes": ["Among the atoms of O, Vzz lies along 3 different directions.", "By Löwdin's projections, O's p orbital along the axis of Vzz holds 1.63 electrons, and the two across it 1.72 each on average. These counts move charge from anions to cations, so they compare only between sites with like neighbours, and to about 0.03 electron. In our tests an imbalance of under 0.2 electron followed the gradient poorly.", "The remaining notes are on the crystal's structure and ground state.", "The magnetic order is undecided, since the lowest states are too close to rank with confidence.", "The crystal's carriers and moments are those of holes in its anions' p bands. A functional without exact exchange spreads such holes too far, and so can a hybrid on the same symmetric structure. A real crystal would probably trap them, on single anions or in bonds between two, and not be a magnetic metal."]}, "run_times": {"this_property": ["r²SCAN single point with electric field gradients (10 atoms, 15×15×15 k-mesh, spin-polarised): 17 s on 16 vCPUs (AMD EPYC).", "r²SCAN single point with electric field gradients (10 atoms, 11×11×11 k-mesh, spin-polarised): 38 s on 4 vCPUs (AMD EPYC).", "r²SCAN single point (10 atoms, 9×9×9 k-mesh, spin-polarised): 25 s on 4 vCPUs (AMD EPYC).", "Together these used 8.7 vCPU-minutes."]}}